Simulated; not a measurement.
{"formula": "LaOS", "space_group": "Cmce", "property": "point defect", "of": {"defect": "O vacancy"}, "method": {"name": "DD-RSH-CAM supercell at one k-point, with the atoms held where r²SCAN left them after a search in PBEsol, and corrected for its size", "program": "VASP 6.6.1, with our DFT code for the band gap and the permittivities, and pydefect 0.10.1 for the correction", "known_error": "Seven anion vacancies' levels were 0.2 eV from measured ones on average."}, "notes": ["Charges from +2 to −2 were calculated, in a supercell of 72 atoms whose images lie 11.9 Å apart. There, at one mean-value k-point, away from Γ, VASP relaxed 14 defect structures with PBEsol, and then, with r²SCAN, the best at each charge that the defect held. A relaxation stops, often at its first step in the second functional, once it is predicted to gain under 4 meV more in the first or 8 meV in the second, and that gain is counted. One that runs out of steps may have up to 50 meV left. The size correction (after Kumagai and Oba) uses a static permittivity of 12.6 to 16.8 by axis.", "In our tests on nine oxides of Zn, Cd or main-group metals, DD-RSH-CAM's gap was always wider than the measured one, by 0.7 eV on average. So this gap may be too wide, and levels may lie nearer one edge or both than is given.", "The remaining notes are on the crystal's structure and ground state.", "The gap in r²SCAN is typically 20 to 30% too narrow, by our tests."], "caution": "Some of these results are doubtful; see the notes after them.", "values": {"host_band_gap_eV": 3.02, "stable_charges": null, "transition_levels": [{"charges": "+2/0", "above_valence_band_eV": 0.67, "below_conduction_band_eV": 2.35}, {"charges": "0/-2", "above_valence_band_eV": null, "below_conduction_band_eV": null}]}, "structure": {"cell": {"a": 13.271, "b": 5.95, "c": 5.945}, "sites": [["La", "8d", 0.1612, 0, 0], ["O", "8e", 0.25, 0.2442, 0.25], ["S", "8f", 0, 0.1247, 0.625]], "relaxed_in": "r²SCAN", "starting_structure": "a measured one from the Crystallography Open Database"}, "ground_state": {"method": "r²SCAN", "program": "our DFT code", "energy_above_hull_meV_per_atom": 0, "magnetic_order": "none"}, "notes_on_the_results": {"notes": ["VASP then ran DD-RSH-CAM on five of the defect's structures and on the perfect cell, with the atoms held. Those are the states that were stable in r²SCAN or might become so, and the hybrid hasn't tested any other charge. The valence-band top is the perfect cell's highest level, moved by r²SCAN's step from its k-point to the true top, and the gap of 3.0 eV is DD-RSH-CAM's by our DFT code. DD-RSH-CAM's share of exact exchange falls from 100% at short range to 19% at long range, which is the inverse of the crystal's electronic permittivity, and is half way between at 0.4 Å.", "The study in r²SCAN has these doubts. At a charge of −2, but for the move of the conduction-band bottom to HSE06's, electrons are bound hardly more deeply than in the perfect crystal, if at all, and may lie on the host. So that charge isn't counted. A separate search, for the crystal's doping limits, found this defect lower, with a formation energy at the valence-band top of 7.66 eV at a charge of −3 and 9.44 eV at −4. So which charges are stable isn't settled, nor is any level or energy that this undercuts. Whether a charge more negative than 0 is stable isn't known, since that turns on an energy that this method can't give. The hybrid ran only on its structures, so a level beside a charge of −2, −3 and −4 isn't settled here either.", "As the Fermi level rises through the gap, the defect's charge seems to go from +2 to 0, then −2. (+2/0) lies 0.67 eV above the valence-band top and 2.35 eV below the conduction-band bottom. It takes more than one electron at once (negative U), and there the charge +1 lies 0.47 eV higher. (0/−2) isn't settled, and came out 1.99 eV above the valence-band top and 1.03 eV below the conduction-band bottom. It takes more than one electron at once (negative U), and there the charge −1 lies 0.18 eV higher.", "Counting from the valence-band top, the study from r²SCAN's energies, in HSE06's gap of 2.5 eV, has (+2/0) at 0.27 eV; (0/−2) at 1.57 eV. That puts (+2/0) 2.23 eV and (0/−2) 0.93 eV below HSE06's conduction-band bottom. Not all of that study's levels are settled.", "At a charge of 0, one S atom nearby moves 3.3 Å, into the empty site, and then has 4 La at 2.63 to 2.72 Å and 4 O at 3.08 Å. At a charge of −2, one S atom nearby moves 3.2 Å, into the empty site, and then has 4 La at 2.65 to 2.72 Å and 4 O at 3.06 to 3.12 Å. At a charge of +2, its 4 nearest La (at first 2.39 to 2.43 Å away) move about 0.25 Å outwards.", "Much of the conduction-band bottom lies on La, whose 4f levels r²SCAN misplaces, so the defect's levels are less sure than usual.", "At a charge of 0 and −2 it has in effect become S on O's site beside a vacancy of S. No barrier to that change was calculated, so a plain vacancy may persist, with other levels. Only the nearest neighbours are listed, so longer bonds may be left out."]}, "run_times": {"this_property": ["Our DFT code, r²SCAN DFPT permittivity and Born charges with their ground state (12 atoms, 64 k-points, further k-points of its own for the field's response): 27 s on 16 vCPUs (AMD EPYC).", "Our DFT code, RPA@r²SCAN dielectric matrix at one q-point with its ground state (12 atoms, 4 k-points, 979 empty bands, 150 eV screening cutoff): 42 s on 16 vCPUs (Intel Xeon).", "Our DFT code, DD-RSH-CAM single point (12 atoms, 36 k-points): 45 s on 16 vCPUs (AMD EPYC).", "Our DFT code, DD-RSH-CAM's screened stand-in single point with band energies (12 atoms, 36 k-points, bands at 2 k-points): 63 s on 16 vCPUs (AMD EPYC).", "Our DFT code, r²SCAN single point (12 atoms, 36 k-points): 7 s on 4 vCPUs (AMD EPYC).", "Our DFT code, HSE06 single point with band energies (12 atoms, 36 k-points, bands at 2 k-points): 71 s on 16 vCPUs (AMD EPYC).", "Our DFT code, r²SCAN single point with band energies (12 atoms, 90 k-points, bands at 4 k-points): 12 s on 4 vCPUs (AMD EPYC).", "Our DFT code, r²SCAN DFPT Γ-point phonons, permittivity and Born charges with their ground state (12 atoms, 64 k-points, further k-points of its own for the field's response): 41 s on 16 vCPUs (AMD EPYC).", "pydefect, finite-size charge corrections, 19 runs: 2 to 3 s each on 4 vCPUs (AMD EPYC), summing to 43 s.", "Its runs, timed or not, include those on the perfect crystal, and the semilocal search for the defect's structures."]}}